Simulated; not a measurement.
{"series": "Trapped holes in amorphous In–Ga–Zn oxides in which Zn is 1/4 of the cations", "what_changes": "how much of the rest is Ga, in place of In, and the rate of cooling where the members' names differ in it", "about": "These values are gathered from the members' own records, and the series may have further members that aren't given here. A pair of members is compared in the methods that have both. The methods disagree on it if two put it in opposite orders, each by more than any stated margin, and it's otherwise too close to tell if one is within that margin. Signs are counted likewise. A percentage is null where the mean size is within the margin. Agreement between methods doesn't show that they're right.", "quantities": [{"quantity": "the mean over sites of the level (+2/0) from the conduction edge, in eV", "methods_and_checks": ["Plane-wave PAW DFT in our DFT code, in periodic amorphous cells of about 72 metal atoms that a learned potential quenched and r²SCAN relaxed. r²SCAN found the structures, and the hybrids are single points there. DD-PBE0 has 1/ε∞ of exact exchange, and HISS is a double range-separated hybrid. Each site is an O that was chosen for having the largest share of its cell's highest filled level in r²SCAN. \"HSE06, relaxed\" is no single point, but has each structure converged again in HSE06. At each charge DFT relaxed starting structures about the site. Where a first round of those gave a form of the wanted sort, with an even number of electrons, a learned potential proposed more. The lowest form of that sort was taken, which needn't be the lowest in the cell. Where hops were searched, it then settled, step by step, into any lower minimum that it reaches with its charge kept, either over less than 0.2 eV or, if that minimum is no hop away, by a way no higher than its lowest hop. The film wasn't annealed about it. No atom comes or goes, and charge 0 is the perfect film. At +2 two O are bonded, as a peroxide. The first starts lay within about 3.5 Å of the chosen O, and were followed wherever they relaxed to. At +1 one hole is trapped, within 4.2 Å of the chosen O, and may lie on other atoms. A single hole counts as trapped if two atoms have at least 0.45 of its spin in r²SCAN, by Hirshfeld's moments. r²SCAN tends to spread a hole, and to distort the film too little about it. It may find none where a hybrid would, and the hybrids' single points may bind one too weakly. That, or a missed form, would make the correlation energy U too low. So a hole was also relaxed in HSE06 directly, with the metals pushed back from one O near the defect, and the spin set there. It began from r²SCAN's lowest minimum, or from the form with no hole, and r²SCAN's starts may include its result. In \"HSE06, relaxed\", levels and comparisons between sites take the lower of the two forms, unless that hole went over 4.2 Å away. Where it's over 0.1 eV the lower, those comparisons leave out the other methods' values that involve this charge, as a film's means always do. They leave out those values in every method where HSE06's hole didn't stay at the defect, and r²SCAN's lies over 0.2 eV above one that spread or went elsewhere. A formation energy has the Fermi level at the same method's conduction edge and has Kumagai and Oba's correction for a charge's images. A level (q/q′) is the Fermi level at which those charges' lowest forms tie. Unless they say otherwise, levels are counted from the same method's conduction edge in the perfect cell, with its atoms at rest, so a positive one is in the band. The valence edge is that cell's highest filled level, and a level under it means that the holes would rather be in the band. Two charges' forms may lie at different places, and what is calculated from both then includes the energy of that move. A site that has no such form, as one that traps nothing, has no value. Two sites that lead to one form count once. The methods share their sites, so they can agree on a difference that is only the sites' scatter. At 30 sites of ten such defects in three compositions, r²SCAN's search was repeated with up to twice the starts and other random shakes. Of their 55 forms, 51 kept their energy within 0.05 eV. The other four differed by 0.3 to 0.5 eV (20 to 35% of r²SCAN's mean gap), two each way, so a search can miss a lower form. In cells four times as large, relaxed again in r²SCAN at the lower cutoff and with no new search, 55 formation energies moved by 0.13 eV, and 39 levels by 0.12 (root mean squares; both about 9% of that gap). Those of charged added O, of two holes and of two trapped electrons moved by up to 0.5. One lone hole spread further there. At the same structures, 16 r²SCAN levels differed in VASP by 0.04 eV, and 47 formation energies by 0.08 (root mean squares; 3 and 6% of that gap). From each method's conduction edge, 27 two-electron levels of added O, and of N, F or Cl in an O's place, lay on average 0.60 eV higher in r²SCAN than in the RPA with G₀W₀'s edge, and 0.42 higher in HSE06 (20 and 14% of G₀W₀'s gap). DD-PBE0's and HISS's differed from the RPA's by 2 and 4% of it (root mean squares). No energy or level of this defect in an amorphous film was compared with a measurement, so those and their trends with composition are unchecked. We found no sound measured energy of a peroxide of In, Ga or Zn. In crystals, the enthalpies of making Li₂O₂, SrO₂ and BaO₂ from their metals' oxides and O₂ were compared with measured ones, at 298 K and with r²SCAN's harmonic modes. HSE06's were too high by 0.29 eV for each added O (a root mean square; 49% of their size), which misses our bar of 0.2 eV, DD-PBE0's by 49%, HISS's by 41% and r²SCAN's by 27%. HSE06's changes between metals were off by 17% of the measured changes, within our bar of 50%. In crystalline β-Ga₂O₃ a spin resonance is put down to a hole that traps itself on one O, though that is disputed. r²SCAN's search found none there, which is a miss. HSE06's direct relaxation was added after that, and so doesn't count, but traps one, with its level 0.14 eV (3% of the gap) over the valence edge. HSE06's gap of amorphous InGaZnO₄ is 21% under measured ones, and DD-PBE0's and HISS's are 8 to 9% over."], "members": [{"member": "In:Ga:Zn = 2:1:1, cooled at 10 K/ps", "note": "Over 8 of 8 sites, with a standard error of about 0.06.", "r²SCAN": -1.22, "HSE06": -1.38, "DD-PBE0": -1.75, "HISS": -1.83, "HSE06, relaxed": -1.41}, {"member": "In:Ga:Zn = 1:2:1, cooled at 10 K/ps", "note": "Over 8 of 8 sites, with a standard error of about 0.08.", "r²SCAN": -1.59, "HSE06": -1.8, "DD-PBE0": -2.27, "HISS": -2.28, "HSE06, relaxed": -1.82}], "agreement": {"margin": 0.12, "all methods": {"on_each_member's_sign": {"agree": 2, "disagree": 0}, "on_each_pair's_order": {"agree": 1, "disagree": 0}}, "HSE06 against r²SCAN": {"on_each_member's_sign": {"agree": 2, "disagree": 0}, "on_each_pair's_order": {"agree": 1, "disagree": 0}, "mean_difference": -0.185, "mean_absolute_difference_as_percent_of_the_mean_size": 13.2, "mean_absolute_difference_in_changes_between_members_as_percent_of_their_mean_size": 13.5}, "DD-PBE0 against r²SCAN": {"on_each_member's_sign": {"agree": 2, "disagree": 0}, "on_each_pair's_order": {"agree": 1, "disagree": 0}, "mean_difference": -0.605, "mean_absolute_difference_as_percent_of_the_mean_size": 43.1, "mean_absolute_difference_in_changes_between_members_as_percent_of_their_mean_size": 40.5}, "HISS against r²SCAN": {"on_each_member's_sign": {"agree": 2, "disagree": 0}, "on_each_pair's_order": {"agree": 1, "disagree": 0}, "mean_difference": -0.65, "mean_absolute_difference_as_percent_of_the_mean_size": 46.3, "mean_absolute_difference_in_changes_between_members_as_percent_of_their_mean_size": 21.6}, "HSE06, relaxed against r²SCAN": {"on_each_member's_sign": {"agree": 2, "disagree": 0}, "on_each_pair's_order": {"agree": 1, "disagree": 0}, "mean_difference": -0.21, "mean_absolute_difference_as_percent_of_the_mean_size": 14.9, "mean_absolute_difference_in_changes_between_members_as_percent_of_their_mean_size": 10.8}}}, {"quantity": "the mean over sites of the level (+2/+1) from the conduction edge, in eV", "methods_and_checks": ["Plane-wave PAW DFT in our DFT code, in periodic amorphous cells of about 72 metal atoms that a learned potential quenched and r²SCAN relaxed. r²SCAN found the structures, and the hybrids are single points there. DD-PBE0 has 1/ε∞ of exact exchange, and HISS is a double range-separated hybrid. Each site is an O that was chosen for having the largest share of its cell's highest filled level in r²SCAN. \"HSE06, relaxed\" is no single point, but has each structure converged again in HSE06. At each charge DFT relaxed starting structures about the site. Where a first round of those gave a form of the wanted sort, with an even number of electrons, a learned potential proposed more. The lowest form of that sort was taken, which needn't be the lowest in the cell. Where hops were searched, it then settled, step by step, into any lower minimum that it reaches with its charge kept, either over less than 0.2 eV or, if that minimum is no hop away, by a way no higher than its lowest hop. The film wasn't annealed about it. No atom comes or goes, and charge 0 is the perfect film. At +2 two O are bonded, as a peroxide. The first starts lay within about 3.5 Å of the chosen O, and were followed wherever they relaxed to. At +1 one hole is trapped, within 4.2 Å of the chosen O, and may lie on other atoms. A single hole counts as trapped if two atoms have at least 0.45 of its spin in r²SCAN, by Hirshfeld's moments. r²SCAN tends to spread a hole, and to distort the film too little about it. It may find none where a hybrid would, and the hybrids' single points may bind one too weakly. That, or a missed form, would make the correlation energy U too low. So a hole was also relaxed in HSE06 directly, with the metals pushed back from one O near the defect, and the spin set there. It began from r²SCAN's lowest minimum, or from the form with no hole, and r²SCAN's starts may include its result. In \"HSE06, relaxed\", levels and comparisons between sites take the lower of the two forms, unless that hole went over 4.2 Å away. Where it's over 0.1 eV the lower, those comparisons leave out the other methods' values that involve this charge, as a film's means always do. They leave out those values in every method where HSE06's hole didn't stay at the defect, and r²SCAN's lies over 0.2 eV above one that spread or went elsewhere. A formation energy has the Fermi level at the same method's conduction edge and has Kumagai and Oba's correction for a charge's images. A level (q/q′) is the Fermi level at which those charges' lowest forms tie. Unless they say otherwise, levels are counted from the same method's conduction edge in the perfect cell, with its atoms at rest, so a positive one is in the band. The valence edge is that cell's highest filled level, and a level under it means that the holes would rather be in the band. Two charges' forms may lie at different places, and what is calculated from both then includes the energy of that move. A site that has no such form, as one that traps nothing, has no value. Two sites that lead to one form count once. The methods share their sites, so they can agree on a difference that is only the sites' scatter. At 30 sites of ten such defects in three compositions, r²SCAN's search was repeated with up to twice the starts and other random shakes. Of their 55 forms, 51 kept their energy within 0.05 eV. The other four differed by 0.3 to 0.5 eV (20 to 35% of r²SCAN's mean gap), two each way, so a search can miss a lower form. In cells four times as large, relaxed again in r²SCAN at the lower cutoff and with no new search, 55 formation energies moved by 0.13 eV, and 39 levels by 0.12 (root mean squares; both about 9% of that gap). Those of charged added O, of two holes and of two trapped electrons moved by up to 0.5. One lone hole spread further there. At the same structures, 16 r²SCAN levels differed in VASP by 0.04 eV, and 47 formation energies by 0.08 (root mean squares; 3 and 6% of that gap). From each method's conduction edge, 27 two-electron levels of added O, and of N, F or Cl in an O's place, lay on average 0.60 eV higher in r²SCAN than in the RPA with G₀W₀'s edge, and 0.42 higher in HSE06 (20 and 14% of G₀W₀'s gap). DD-PBE0's and HISS's differed from the RPA's by 2 and 4% of it (root mean squares). No energy or level of this defect in an amorphous film was compared with a measurement, so those and their trends with composition are unchecked. We found no sound measured energy of a peroxide of In, Ga or Zn. In crystals, the enthalpies of making Li₂O₂, SrO₂ and BaO₂ from their metals' oxides and O₂ were compared with measured ones, at 298 K and with r²SCAN's harmonic modes. HSE06's were too high by 0.29 eV for each added O (a root mean square; 49% of their size), which misses our bar of 0.2 eV, DD-PBE0's by 49%, HISS's by 41% and r²SCAN's by 27%. HSE06's changes between metals were off by 17% of the measured changes, within our bar of 50%. In crystalline β-Ga₂O₃ a spin resonance is put down to a hole that traps itself on one O, though that is disputed. r²SCAN's search found none there, which is a miss. HSE06's direct relaxation was added after that, and so doesn't count, but traps one, with its level 0.14 eV (3% of the gap) over the valence edge. HSE06's gap of amorphous InGaZnO₄ is 21% under measured ones, and DD-PBE0's and HISS's are 8 to 9% over."], "members": [{"member": "In:Ga:Zn = 2:1:1, cooled at 10 K/ps", "note": "Over 8 of 8 sites, with a standard error of about 0.10.", "HSE06, relaxed": -1.08}, {"member": "In:Ga:Zn = 1:2:1, cooled at 10 K/ps", "note": "Over 8 of 8 sites, with a standard error of about 0.09.", "HSE06, relaxed": -1.42}]}, {"quantity": "the mean over sites of the level (+1/0) from the conduction edge, in eV", "methods_and_checks": ["Plane-wave PAW DFT in our DFT code, in periodic amorphous cells of about 72 metal atoms that a learned potential quenched and r²SCAN relaxed. r²SCAN found the structures, and the hybrids are single points there. DD-PBE0 has 1/ε∞ of exact exchange, and HISS is a double range-separated hybrid. Each site is an O that was chosen for having the largest share of its cell's highest filled level in r²SCAN. \"HSE06, relaxed\" is no single point, but has each structure converged again in HSE06. At each charge DFT relaxed starting structures about the site. Where a first round of those gave a form of the wanted sort, with an even number of electrons, a learned potential proposed more. The lowest form of that sort was taken, which needn't be the lowest in the cell. Where hops were searched, it then settled, step by step, into any lower minimum that it reaches with its charge kept, either over less than 0.2 eV or, if that minimum is no hop away, by a way no higher than its lowest hop. The film wasn't annealed about it. No atom comes or goes, and charge 0 is the perfect film. At +2 two O are bonded, as a peroxide. The first starts lay within about 3.5 Å of the chosen O, and were followed wherever they relaxed to. At +1 one hole is trapped, within 4.2 Å of the chosen O, and may lie on other atoms. A single hole counts as trapped if two atoms have at least 0.45 of its spin in r²SCAN, by Hirshfeld's moments. r²SCAN tends to spread a hole, and to distort the film too little about it. It may find none where a hybrid would, and the hybrids' single points may bind one too weakly. That, or a missed form, would make the correlation energy U too low. So a hole was also relaxed in HSE06 directly, with the metals pushed back from one O near the defect, and the spin set there. It began from r²SCAN's lowest minimum, or from the form with no hole, and r²SCAN's starts may include its result. In \"HSE06, relaxed\", levels and comparisons between sites take the lower of the two forms, unless that hole went over 4.2 Å away. Where it's over 0.1 eV the lower, those comparisons leave out the other methods' values that involve this charge, as a film's means always do. They leave out those values in every method where HSE06's hole didn't stay at the defect, and r²SCAN's lies over 0.2 eV above one that spread or went elsewhere. A formation energy has the Fermi level at the same method's conduction edge and has Kumagai and Oba's correction for a charge's images. A level (q/q′) is the Fermi level at which those charges' lowest forms tie. Unless they say otherwise, levels are counted from the same method's conduction edge in the perfect cell, with its atoms at rest, so a positive one is in the band. The valence edge is that cell's highest filled level, and a level under it means that the holes would rather be in the band. Two charges' forms may lie at different places, and what is calculated from both then includes the energy of that move. A site that has no such form, as one that traps nothing, has no value. Two sites that lead to one form count once. The methods share their sites, so they can agree on a difference that is only the sites' scatter. At 30 sites of ten such defects in three compositions, r²SCAN's search was repeated with up to twice the starts and other random shakes. Of their 55 forms, 51 kept their energy within 0.05 eV. The other four differed by 0.3 to 0.5 eV (20 to 35% of r²SCAN's mean gap), two each way, so a search can miss a lower form. In cells four times as large, relaxed again in r²SCAN at the lower cutoff and with no new search, 55 formation energies moved by 0.13 eV, and 39 levels by 0.12 (root mean squares; both about 9% of that gap). Those of charged added O, of two holes and of two trapped electrons moved by up to 0.5. One lone hole spread further there. At the same structures, 16 r²SCAN levels differed in VASP by 0.04 eV, and 47 formation energies by 0.08 (root mean squares; 3 and 6% of that gap). From each method's conduction edge, 27 two-electron levels of added O, and of N, F or Cl in an O's place, lay on average 0.60 eV higher in r²SCAN than in the RPA with G₀W₀'s edge, and 0.42 higher in HSE06 (20 and 14% of G₀W₀'s gap). DD-PBE0's and HISS's differed from the RPA's by 2 and 4% of it (root mean squares). No energy or level of this defect in an amorphous film was compared with a measurement, so those and their trends with composition are unchecked. We found no sound measured energy of a peroxide of In, Ga or Zn. In crystals, the enthalpies of making Li₂O₂, SrO₂ and BaO₂ from their metals' oxides and O₂ were compared with measured ones, at 298 K and with r²SCAN's harmonic modes. HSE06's were too high by 0.29 eV for each added O (a root mean square; 49% of their size), which misses our bar of 0.2 eV, DD-PBE0's by 49%, HISS's by 41% and r²SCAN's by 27%. HSE06's changes between metals were off by 17% of the measured changes, within our bar of 50%. In crystalline β-Ga₂O₃ a spin resonance is put down to a hole that traps itself on one O, though that is disputed. r²SCAN's search found none there, which is a miss. HSE06's direct relaxation was added after that, and so doesn't count, but traps one, with its level 0.14 eV (3% of the gap) over the valence edge. HSE06's gap of amorphous InGaZnO₄ is 21% under measured ones, and DD-PBE0's and HISS's are 8 to 9% over."], "members": [{"member": "In:Ga:Zn = 2:1:1, cooled at 10 K/ps", "note": "Over 8 of 8 sites, with a standard error of about 0.04.", "HSE06, relaxed": -1.74}, {"member": "In:Ga:Zn = 1:2:1, cooled at 10 K/ps", "note": "Over 8 of 8 sites, with a standard error of about 0.09.", "HSE06, relaxed": -2.22}]}, {"quantity": "the mean over sites of the level (+2/0) over the valence edge, in eV", "methods_and_checks": ["Plane-wave PAW DFT in our DFT code, in periodic amorphous cells of about 72 metal atoms that a learned potential quenched and r²SCAN relaxed. r²SCAN found the structures, and the hybrids are single points there. DD-PBE0 has 1/ε∞ of exact exchange, and HISS is a double range-separated hybrid. Each site is an O that was chosen for having the largest share of its cell's highest filled level in r²SCAN. \"HSE06, relaxed\" is no single point, but has each structure converged again in HSE06. At each charge DFT relaxed starting structures about the site. Where a first round of those gave a form of the wanted sort, with an even number of electrons, a learned potential proposed more. The lowest form of that sort was taken, which needn't be the lowest in the cell. Where hops were searched, it then settled, step by step, into any lower minimum that it reaches with its charge kept, either over less than 0.2 eV or, if that minimum is no hop away, by a way no higher than its lowest hop. The film wasn't annealed about it. No atom comes or goes, and charge 0 is the perfect film. At +2 two O are bonded, as a peroxide. The first starts lay within about 3.5 Å of the chosen O, and were followed wherever they relaxed to. At +1 one hole is trapped, within 4.2 Å of the chosen O, and may lie on other atoms. A single hole counts as trapped if two atoms have at least 0.45 of its spin in r²SCAN, by Hirshfeld's moments. r²SCAN tends to spread a hole, and to distort the film too little about it. It may find none where a hybrid would, and the hybrids' single points may bind one too weakly. That, or a missed form, would make the correlation energy U too low. So a hole was also relaxed in HSE06 directly, with the metals pushed back from one O near the defect, and the spin set there. It began from r²SCAN's lowest minimum, or from the form with no hole, and r²SCAN's starts may include its result. In \"HSE06, relaxed\", levels and comparisons between sites take the lower of the two forms, unless that hole went over 4.2 Å away. Where it's over 0.1 eV the lower, those comparisons leave out the other methods' values that involve this charge, as a film's means always do. They leave out those values in every method where HSE06's hole didn't stay at the defect, and r²SCAN's lies over 0.2 eV above one that spread or went elsewhere. A formation energy has the Fermi level at the same method's conduction edge and has Kumagai and Oba's correction for a charge's images. A level (q/q′) is the Fermi level at which those charges' lowest forms tie. Unless they say otherwise, levels are counted from the same method's conduction edge in the perfect cell, with its atoms at rest, so a positive one is in the band. The valence edge is that cell's highest filled level, and a level under it means that the holes would rather be in the band. Two charges' forms may lie at different places, and what is calculated from both then includes the energy of that move. A site that has no such form, as one that traps nothing, has no value. Two sites that lead to one form count once. The methods share their sites, so they can agree on a difference that is only the sites' scatter. At 30 sites of ten such defects in three compositions, r²SCAN's search was repeated with up to twice the starts and other random shakes. Of their 55 forms, 51 kept their energy within 0.05 eV. The other four differed by 0.3 to 0.5 eV (20 to 35% of r²SCAN's mean gap), two each way, so a search can miss a lower form. In cells four times as large, relaxed again in r²SCAN at the lower cutoff and with no new search, 55 formation energies moved by 0.13 eV, and 39 levels by 0.12 (root mean squares; both about 9% of that gap). Those of charged added O, of two holes and of two trapped electrons moved by up to 0.5. One lone hole spread further there. At the same structures, 16 r²SCAN levels differed in VASP by 0.04 eV, and 47 formation energies by 0.08 (root mean squares; 3 and 6% of that gap). From each method's conduction edge, 27 two-electron levels of added O, and of N, F or Cl in an O's place, lay on average 0.60 eV higher in r²SCAN than in the RPA with G₀W₀'s edge, and 0.42 higher in HSE06 (20 and 14% of G₀W₀'s gap). DD-PBE0's and HISS's differed from the RPA's by 2 and 4% of it (root mean squares). No energy or level of this defect in an amorphous film was compared with a measurement, so those and their trends with composition are unchecked. We found no sound measured energy of a peroxide of In, Ga or Zn. In crystals, the enthalpies of making Li₂O₂, SrO₂ and BaO₂ from their metals' oxides and O₂ were compared with measured ones, at 298 K and with r²SCAN's harmonic modes. HSE06's were too high by 0.29 eV for each added O (a root mean square; 49% of their size), which misses our bar of 0.2 eV, DD-PBE0's by 49%, HISS's by 41% and r²SCAN's by 27%. HSE06's changes between metals were off by 17% of the measured changes, within our bar of 50%. In crystalline β-Ga₂O₃ a spin resonance is put down to a hole that traps itself on one O, though that is disputed. r²SCAN's search found none there, which is a miss. HSE06's direct relaxation was added after that, and so doesn't count, but traps one, with its level 0.14 eV (3% of the gap) over the valence edge. HSE06's gap of amorphous InGaZnO₄ is 21% under measured ones, and DD-PBE0's and HISS's are 8 to 9% over."], "members": [{"member": "In:Ga:Zn = 2:1:1, cooled at 10 K/ps", "note": "Over 8 of 8 sites, with a standard error of about 0.04.", "r²SCAN": 0.01, "HSE06": 0.93, "DD-PBE0": 1.41, "HISS": 1.4, "HSE06, relaxed": 0.97}, {"member": "In:Ga:Zn = 1:2:1, cooled at 10 K/ps", "note": "Over 8 of 8 sites, with a standard error of about 0.06.", "r²SCAN": -0.02, "HSE06": 0.92, "DD-PBE0": 1.52, "HISS": 1.38, "HSE06, relaxed": 0.95}], "agreement": {"margin": 0.09, "all methods": {"on_each_member's_sign": {"agree": 0, "disagree": 0, "too_close_to_tell": 2}, "on_each_pair's_order": {"agree": 0, "disagree": 0, "too_close_to_tell": 1}}, "HSE06 against r²SCAN": {"on_each_member's_sign": {"agree": 0, "disagree": 0, "too_close_to_tell": 2}, "on_each_pair's_order": {"agree": 0, "disagree": 0, "too_close_to_tell": 1}, "mean_difference": 0.93, "mean_absolute_difference_as_percent_of_the_mean_size": null, "mean_absolute_difference_in_changes_between_members_as_percent_of_their_mean_size": null}, "DD-PBE0 against r²SCAN": {"on_each_member's_sign": {"agree": 0, "disagree": 0, "too_close_to_tell": 2}, "on_each_pair's_order": {"agree": 0, "disagree": 0, "too_close_to_tell": 1}, "mean_difference": 1.47, "mean_absolute_difference_as_percent_of_the_mean_size": null, "mean_absolute_difference_in_changes_between_members_as_percent_of_their_mean_size": null}, "HISS against r²SCAN": {"on_each_member's_sign": {"agree": 0, "disagree": 0, "too_close_to_tell": 2}, "on_each_pair's_order": {"agree": 0, "disagree": 0, "too_close_to_tell": 1}, "mean_difference": 1.4, "mean_absolute_difference_as_percent_of_the_mean_size": null, "mean_absolute_difference_in_changes_between_members_as_percent_of_their_mean_size": null}, "HSE06, relaxed against r²SCAN": {"on_each_member's_sign": {"agree": 0, "disagree": 0, "too_close_to_tell": 2}, "on_each_pair's_order": {"agree": 0, "disagree": 0, "too_close_to_tell": 1}, "mean_difference": 0.965, "mean_absolute_difference_as_percent_of_the_mean_size": null, "mean_absolute_difference_in_changes_between_members_as_percent_of_their_mean_size": null}}}, {"quantity": "the mean over sites of the level (+2/+1) over the valence edge, in eV", "methods_and_checks": ["Plane-wave PAW DFT in our DFT code, in periodic amorphous cells of about 72 metal atoms that a learned potential quenched and r²SCAN relaxed. r²SCAN found the structures, and the hybrids are single points there. DD-PBE0 has 1/ε∞ of exact exchange, and HISS is a double range-separated hybrid. Each site is an O that was chosen for having the largest share of its cell's highest filled level in r²SCAN. \"HSE06, relaxed\" is no single point, but has each structure converged again in HSE06. At each charge DFT relaxed starting structures about the site. Where a first round of those gave a form of the wanted sort, with an even number of electrons, a learned potential proposed more. The lowest form of that sort was taken, which needn't be the lowest in the cell. Where hops were searched, it then settled, step by step, into any lower minimum that it reaches with its charge kept, either over less than 0.2 eV or, if that minimum is no hop away, by a way no higher than its lowest hop. The film wasn't annealed about it. No atom comes or goes, and charge 0 is the perfect film. At +2 two O are bonded, as a peroxide. The first starts lay within about 3.5 Å of the chosen O, and were followed wherever they relaxed to. At +1 one hole is trapped, within 4.2 Å of the chosen O, and may lie on other atoms. A single hole counts as trapped if two atoms have at least 0.45 of its spin in r²SCAN, by Hirshfeld's moments. r²SCAN tends to spread a hole, and to distort the film too little about it. It may find none where a hybrid would, and the hybrids' single points may bind one too weakly. That, or a missed form, would make the correlation energy U too low. So a hole was also relaxed in HSE06 directly, with the metals pushed back from one O near the defect, and the spin set there. It began from r²SCAN's lowest minimum, or from the form with no hole, and r²SCAN's starts may include its result. In \"HSE06, relaxed\", levels and comparisons between sites take the lower of the two forms, unless that hole went over 4.2 Å away. Where it's over 0.1 eV the lower, those comparisons leave out the other methods' values that involve this charge, as a film's means always do. They leave out those values in every method where HSE06's hole didn't stay at the defect, and r²SCAN's lies over 0.2 eV above one that spread or went elsewhere. A formation energy has the Fermi level at the same method's conduction edge and has Kumagai and Oba's correction for a charge's images. A level (q/q′) is the Fermi level at which those charges' lowest forms tie. Unless they say otherwise, levels are counted from the same method's conduction edge in the perfect cell, with its atoms at rest, so a positive one is in the band. The valence edge is that cell's highest filled level, and a level under it means that the holes would rather be in the band. Two charges' forms may lie at different places, and what is calculated from both then includes the energy of that move. A site that has no such form, as one that traps nothing, has no value. Two sites that lead to one form count once. The methods share their sites, so they can agree on a difference that is only the sites' scatter. At 30 sites of ten such defects in three compositions, r²SCAN's search was repeated with up to twice the starts and other random shakes. Of their 55 forms, 51 kept their energy within 0.05 eV. The other four differed by 0.3 to 0.5 eV (20 to 35% of r²SCAN's mean gap), two each way, so a search can miss a lower form. In cells four times as large, relaxed again in r²SCAN at the lower cutoff and with no new search, 55 formation energies moved by 0.13 eV, and 39 levels by 0.12 (root mean squares; both about 9% of that gap). Those of charged added O, of two holes and of two trapped electrons moved by up to 0.5. One lone hole spread further there. At the same structures, 16 r²SCAN levels differed in VASP by 0.04 eV, and 47 formation energies by 0.08 (root mean squares; 3 and 6% of that gap). From each method's conduction edge, 27 two-electron levels of added O, and of N, F or Cl in an O's place, lay on average 0.60 eV higher in r²SCAN than in the RPA with G₀W₀'s edge, and 0.42 higher in HSE06 (20 and 14% of G₀W₀'s gap). DD-PBE0's and HISS's differed from the RPA's by 2 and 4% of it (root mean squares). No energy or level of this defect in an amorphous film was compared with a measurement, so those and their trends with composition are unchecked. We found no sound measured energy of a peroxide of In, Ga or Zn. In crystals, the enthalpies of making Li₂O₂, SrO₂ and BaO₂ from their metals' oxides and O₂ were compared with measured ones, at 298 K and with r²SCAN's harmonic modes. HSE06's were too high by 0.29 eV for each added O (a root mean square; 49% of their size), which misses our bar of 0.2 eV, DD-PBE0's by 49%, HISS's by 41% and r²SCAN's by 27%. HSE06's changes between metals were off by 17% of the measured changes, within our bar of 50%. In crystalline β-Ga₂O₃ a spin resonance is put down to a hole that traps itself on one O, though that is disputed. r²SCAN's search found none there, which is a miss. HSE06's direct relaxation was added after that, and so doesn't count, but traps one, with its level 0.14 eV (3% of the gap) over the valence edge. HSE06's gap of amorphous InGaZnO₄ is 21% under measured ones, and DD-PBE0's and HISS's are 8 to 9% over."], "members": [{"member": "In:Ga:Zn = 2:1:1, cooled at 10 K/ps", "note": "Over 8 of 8 sites, with a standard error of about 0.08.", "HSE06, relaxed": 1.3}, {"member": "In:Ga:Zn = 1:2:1, cooled at 10 K/ps", "note": "Over 8 of 8 sites, with a standard error of about 0.08.", "HSE06, relaxed": 1.35}]}, {"quantity": "the mean over sites of the level (+1/0) over the valence edge, in eV", "methods_and_checks": ["Plane-wave PAW DFT in our DFT code, in periodic amorphous cells of about 72 metal atoms that a learned potential quenched and r²SCAN relaxed. r²SCAN found the structures, and the hybrids are single points there. DD-PBE0 has 1/ε∞ of exact exchange, and HISS is a double range-separated hybrid. Each site is an O that was chosen for having the largest share of its cell's highest filled level in r²SCAN. \"HSE06, relaxed\" is no single point, but has each structure converged again in HSE06. At each charge DFT relaxed starting structures about the site. Where a first round of those gave a form of the wanted sort, with an even number of electrons, a learned potential proposed more. The lowest form of that sort was taken, which needn't be the lowest in the cell. Where hops were searched, it then settled, step by step, into any lower minimum that it reaches with its charge kept, either over less than 0.2 eV or, if that minimum is no hop away, by a way no higher than its lowest hop. The film wasn't annealed about it. No atom comes or goes, and charge 0 is the perfect film. At +2 two O are bonded, as a peroxide. The first starts lay within about 3.5 Å of the chosen O, and were followed wherever they relaxed to. At +1 one hole is trapped, within 4.2 Å of the chosen O, and may lie on other atoms. A single hole counts as trapped if two atoms have at least 0.45 of its spin in r²SCAN, by Hirshfeld's moments. r²SCAN tends to spread a hole, and to distort the film too little about it. It may find none where a hybrid would, and the hybrids' single points may bind one too weakly. That, or a missed form, would make the correlation energy U too low. So a hole was also relaxed in HSE06 directly, with the metals pushed back from one O near the defect, and the spin set there. It began from r²SCAN's lowest minimum, or from the form with no hole, and r²SCAN's starts may include its result. In \"HSE06, relaxed\", levels and comparisons between sites take the lower of the two forms, unless that hole went over 4.2 Å away. Where it's over 0.1 eV the lower, those comparisons leave out the other methods' values that involve this charge, as a film's means always do. They leave out those values in every method where HSE06's hole didn't stay at the defect, and r²SCAN's lies over 0.2 eV above one that spread or went elsewhere. A formation energy has the Fermi level at the same method's conduction edge and has Kumagai and Oba's correction for a charge's images. A level (q/q′) is the Fermi level at which those charges' lowest forms tie. Unless they say otherwise, levels are counted from the same method's conduction edge in the perfect cell, with its atoms at rest, so a positive one is in the band. The valence edge is that cell's highest filled level, and a level under it means that the holes would rather be in the band. Two charges' forms may lie at different places, and what is calculated from both then includes the energy of that move. A site that has no such form, as one that traps nothing, has no value. Two sites that lead to one form count once. The methods share their sites, so they can agree on a difference that is only the sites' scatter. At 30 sites of ten such defects in three compositions, r²SCAN's search was repeated with up to twice the starts and other random shakes. Of their 55 forms, 51 kept their energy within 0.05 eV. The other four differed by 0.3 to 0.5 eV (20 to 35% of r²SCAN's mean gap), two each way, so a search can miss a lower form. In cells four times as large, relaxed again in r²SCAN at the lower cutoff and with no new search, 55 formation energies moved by 0.13 eV, and 39 levels by 0.12 (root mean squares; both about 9% of that gap). Those of charged added O, of two holes and of two trapped electrons moved by up to 0.5. One lone hole spread further there. At the same structures, 16 r²SCAN levels differed in VASP by 0.04 eV, and 47 formation energies by 0.08 (root mean squares; 3 and 6% of that gap). From each method's conduction edge, 27 two-electron levels of added O, and of N, F or Cl in an O's place, lay on average 0.60 eV higher in r²SCAN than in the RPA with G₀W₀'s edge, and 0.42 higher in HSE06 (20 and 14% of G₀W₀'s gap). DD-PBE0's and HISS's differed from the RPA's by 2 and 4% of it (root mean squares). No energy or level of this defect in an amorphous film was compared with a measurement, so those and their trends with composition are unchecked. We found no sound measured energy of a peroxide of In, Ga or Zn. In crystals, the enthalpies of making Li₂O₂, SrO₂ and BaO₂ from their metals' oxides and O₂ were compared with measured ones, at 298 K and with r²SCAN's harmonic modes. HSE06's were too high by 0.29 eV for each added O (a root mean square; 49% of their size), which misses our bar of 0.2 eV, DD-PBE0's by 49%, HISS's by 41% and r²SCAN's by 27%. HSE06's changes between metals were off by 17% of the measured changes, within our bar of 50%. In crystalline β-Ga₂O₃ a spin resonance is put down to a hole that traps itself on one O, though that is disputed. r²SCAN's search found none there, which is a miss. HSE06's direct relaxation was added after that, and so doesn't count, but traps one, with its level 0.14 eV (3% of the gap) over the valence edge. HSE06's gap of amorphous InGaZnO₄ is 21% under measured ones, and DD-PBE0's and HISS's are 8 to 9% over."], "members": [{"member": "In:Ga:Zn = 2:1:1, cooled at 10 K/ps", "note": "Over 8 of 8 sites, with a standard error of about 0.03.", "HSE06, relaxed": 0.64}, {"member": "In:Ga:Zn = 1:2:1, cooled at 10 K/ps", "note": "Over 8 of 8 sites, with a standard error of about 0.07.", "HSE06, relaxed": 0.55}]}, {"quantity": "the mean over sites of the correlation energy U, which is the second electron's level less the first's, in eV", "methods_and_checks": ["Plane-wave PAW DFT in our DFT code, in periodic amorphous cells of about 72 metal atoms that a learned potential quenched and r²SCAN relaxed. r²SCAN found the structures, and the hybrids are single points there. DD-PBE0 has 1/ε∞ of exact exchange, and HISS is a double range-separated hybrid. Each site is an O that was chosen for having the largest share of its cell's highest filled level in r²SCAN. \"HSE06, relaxed\" is no single point, but has each structure converged again in HSE06. At each charge DFT relaxed starting structures about the site. Where a first round of those gave a form of the wanted sort, with an even number of electrons, a learned potential proposed more. The lowest form of that sort was taken, which needn't be the lowest in the cell. Where hops were searched, it then settled, step by step, into any lower minimum that it reaches with its charge kept, either over less than 0.2 eV or, if that minimum is no hop away, by a way no higher than its lowest hop. The film wasn't annealed about it. No atom comes or goes, and charge 0 is the perfect film. At +2 two O are bonded, as a peroxide. The first starts lay within about 3.5 Å of the chosen O, and were followed wherever they relaxed to. At +1 one hole is trapped, within 4.2 Å of the chosen O, and may lie on other atoms. A single hole counts as trapped if two atoms have at least 0.45 of its spin in r²SCAN, by Hirshfeld's moments. r²SCAN tends to spread a hole, and to distort the film too little about it. It may find none where a hybrid would, and the hybrids' single points may bind one too weakly. That, or a missed form, would make the correlation energy U too low. So a hole was also relaxed in HSE06 directly, with the metals pushed back from one O near the defect, and the spin set there. It began from r²SCAN's lowest minimum, or from the form with no hole, and r²SCAN's starts may include its result. In \"HSE06, relaxed\", levels and comparisons between sites take the lower of the two forms, unless that hole went over 4.2 Å away. Where it's over 0.1 eV the lower, those comparisons leave out the other methods' values that involve this charge, as a film's means always do. They leave out those values in every method where HSE06's hole didn't stay at the defect, and r²SCAN's lies over 0.2 eV above one that spread or went elsewhere. A formation energy has the Fermi level at the same method's conduction edge and has Kumagai and Oba's correction for a charge's images. A level (q/q′) is the Fermi level at which those charges' lowest forms tie. Unless they say otherwise, levels are counted from the same method's conduction edge in the perfect cell, with its atoms at rest, so a positive one is in the band. The valence edge is that cell's highest filled level, and a level under it means that the holes would rather be in the band. Two charges' forms may lie at different places, and what is calculated from both then includes the energy of that move. A site that has no such form, as one that traps nothing, has no value. Two sites that lead to one form count once. The methods share their sites, so they can agree on a difference that is only the sites' scatter. At 30 sites of ten such defects in three compositions, r²SCAN's search was repeated with up to twice the starts and other random shakes. Of their 55 forms, 51 kept their energy within 0.05 eV. The other four differed by 0.3 to 0.5 eV (20 to 35% of r²SCAN's mean gap), two each way, so a search can miss a lower form. In cells four times as large, relaxed again in r²SCAN at the lower cutoff and with no new search, 55 formation energies moved by 0.13 eV, and 39 levels by 0.12 (root mean squares; both about 9% of that gap). Those of charged added O, of two holes and of two trapped electrons moved by up to 0.5. One lone hole spread further there. At the same structures, 16 r²SCAN levels differed in VASP by 0.04 eV, and 47 formation energies by 0.08 (root mean squares; 3 and 6% of that gap). From each method's conduction edge, 27 two-electron levels of added O, and of N, F or Cl in an O's place, lay on average 0.60 eV higher in r²SCAN than in the RPA with G₀W₀'s edge, and 0.42 higher in HSE06 (20 and 14% of G₀W₀'s gap). DD-PBE0's and HISS's differed from the RPA's by 2 and 4% of it (root mean squares). No energy or level of this defect in an amorphous film was compared with a measurement, so those and their trends with composition are unchecked. We found no sound measured energy of a peroxide of In, Ga or Zn. In crystals, the enthalpies of making Li₂O₂, SrO₂ and BaO₂ from their metals' oxides and O₂ were compared with measured ones, at 298 K and with r²SCAN's harmonic modes. HSE06's were too high by 0.29 eV for each added O (a root mean square; 49% of their size), which misses our bar of 0.2 eV, DD-PBE0's by 49%, HISS's by 41% and r²SCAN's by 27%. HSE06's changes between metals were off by 17% of the measured changes, within our bar of 50%. In crystalline β-Ga₂O₃ a spin resonance is put down to a hole that traps itself on one O, though that is disputed. r²SCAN's search found none there, which is a miss. HSE06's direct relaxation was added after that, and so doesn't count, but traps one, with its level 0.14 eV (3% of the gap) over the valence edge. HSE06's gap of amorphous InGaZnO₄ is 21% under measured ones, and DD-PBE0's and HISS's are 8 to 9% over."], "members": [{"member": "In:Ga:Zn = 2:1:1, cooled at 10 K/ps", "note": "Over 8 of 8 sites, with a standard error of about 0.10.", "HSE06, relaxed": -0.66}, {"member": "In:Ga:Zn = 1:2:1, cooled at 10 K/ps", "note": "Over 8 of 8 sites, with a standard error of about 0.09.", "HSE06, relaxed": -0.8}]}, {"quantity": "the mean over sites of the formation energy at charge +2, in eV", "methods_and_checks": ["Plane-wave PAW DFT in our DFT code, in periodic amorphous cells of about 72 metal atoms that a learned potential quenched and r²SCAN relaxed. r²SCAN found the structures, and the hybrids are single points there. DD-PBE0 has 1/ε∞ of exact exchange, and HISS is a double range-separated hybrid. Each site is an O that was chosen for having the largest share of its cell's highest filled level in r²SCAN. \"HSE06, relaxed\" is no single point, but has each structure converged again in HSE06. At each charge DFT relaxed starting structures about the site. Where a first round of those gave a form of the wanted sort, with an even number of electrons, a learned potential proposed more. The lowest form of that sort was taken, which needn't be the lowest in the cell. Where hops were searched, it then settled, step by step, into any lower minimum that it reaches with its charge kept, either over less than 0.2 eV or, if that minimum is no hop away, by a way no higher than its lowest hop. The film wasn't annealed about it. No atom comes or goes, and charge 0 is the perfect film. At +2 two O are bonded, as a peroxide. The first starts lay within about 3.5 Å of the chosen O, and were followed wherever they relaxed to. At +1 one hole is trapped, within 4.2 Å of the chosen O, and may lie on other atoms. A single hole counts as trapped if two atoms have at least 0.45 of its spin in r²SCAN, by Hirshfeld's moments. r²SCAN tends to spread a hole, and to distort the film too little about it. It may find none where a hybrid would, and the hybrids' single points may bind one too weakly. That, or a missed form, would make the correlation energy U too low. So a hole was also relaxed in HSE06 directly, with the metals pushed back from one O near the defect, and the spin set there. It began from r²SCAN's lowest minimum, or from the form with no hole, and r²SCAN's starts may include its result. In \"HSE06, relaxed\", levels and comparisons between sites take the lower of the two forms, unless that hole went over 4.2 Å away. Where it's over 0.1 eV the lower, those comparisons leave out the other methods' values that involve this charge, as a film's means always do. They leave out those values in every method where HSE06's hole didn't stay at the defect, and r²SCAN's lies over 0.2 eV above one that spread or went elsewhere. A formation energy has the Fermi level at the same method's conduction edge and has Kumagai and Oba's correction for a charge's images. A level (q/q′) is the Fermi level at which those charges' lowest forms tie. Unless they say otherwise, levels are counted from the same method's conduction edge in the perfect cell, with its atoms at rest, so a positive one is in the band. The valence edge is that cell's highest filled level, and a level under it means that the holes would rather be in the band. Two charges' forms may lie at different places, and what is calculated from both then includes the energy of that move. A site that has no such form, as one that traps nothing, has no value. Two sites that lead to one form count once. The methods share their sites, so they can agree on a difference that is only the sites' scatter. At 30 sites of ten such defects in three compositions, r²SCAN's search was repeated with up to twice the starts and other random shakes. Of their 55 forms, 51 kept their energy within 0.05 eV. The other four differed by 0.3 to 0.5 eV (20 to 35% of r²SCAN's mean gap), two each way, so a search can miss a lower form. In cells four times as large, relaxed again in r²SCAN at the lower cutoff and with no new search, 55 formation energies moved by 0.13 eV, and 39 levels by 0.12 (root mean squares; both about 9% of that gap). Those of charged added O, of two holes and of two trapped electrons moved by up to 0.5. One lone hole spread further there. At the same structures, 16 r²SCAN levels differed in VASP by 0.04 eV, and 47 formation energies by 0.08 (root mean squares; 3 and 6% of that gap). From each method's conduction edge, 27 two-electron levels of added O, and of N, F or Cl in an O's place, lay on average 0.60 eV higher in r²SCAN than in the RPA with G₀W₀'s edge, and 0.42 higher in HSE06 (20 and 14% of G₀W₀'s gap). DD-PBE0's and HISS's differed from the RPA's by 2 and 4% of it (root mean squares). No energy or level of this defect in an amorphous film was compared with a measurement, so those and their trends with composition are unchecked. We found no sound measured energy of a peroxide of In, Ga or Zn. In crystals, the enthalpies of making Li₂O₂, SrO₂ and BaO₂ from their metals' oxides and O₂ were compared with measured ones, at 298 K and with r²SCAN's harmonic modes. HSE06's were too high by 0.29 eV for each added O (a root mean square; 49% of their size), which misses our bar of 0.2 eV, DD-PBE0's by 49%, HISS's by 41% and r²SCAN's by 27%. HSE06's changes between metals were off by 17% of the measured changes, within our bar of 50%. In crystalline β-Ga₂O₃ a spin resonance is put down to a hole that traps itself on one O, though that is disputed. r²SCAN's search found none there, which is a miss. HSE06's direct relaxation was added after that, and so doesn't count, but traps one, with its level 0.14 eV (3% of the gap) over the valence edge. HSE06's gap of amorphous InGaZnO₄ is 21% under measured ones, and DD-PBE0's and HISS's are 8 to 9% over."], "members": [{"member": "In:Ga:Zn = 2:1:1, cooled at 10 K/ps", "note": "Over 8 of 8 sites, with a standard error of about 0.12.", "r²SCAN": 2.45, "HSE06": 2.76, "DD-PBE0": 3.51, "HISS": 3.66, "HSE06, relaxed": 2.82}, {"member": "In:Ga:Zn = 1:2:1, cooled at 10 K/ps", "note": "Over 8 of 8 sites, with a standard error of about 0.16.", "r²SCAN": 3.19, "HSE06": 3.6, "DD-PBE0": 4.54, "HISS": 4.56, "HSE06, relaxed": 3.65}], "agreement": {"margin": 0.23, "all methods": {"on_each_member's_sign": {"agree": 2, "disagree": 0}, "on_each_pair's_order": {"agree": 1, "disagree": 0}}, "HSE06 against r²SCAN": {"on_each_member's_sign": {"agree": 2, "disagree": 0}, "on_each_pair's_order": {"agree": 1, "disagree": 0}, "mean_difference": 0.36, "mean_absolute_difference_as_percent_of_the_mean_size": 12.8, "mean_absolute_difference_in_changes_between_members_as_percent_of_their_mean_size": 13.5}, "DD-PBE0 against r²SCAN": {"on_each_member's_sign": {"agree": 2, "disagree": 0}, "on_each_pair's_order": {"agree": 1, "disagree": 0}, "mean_difference": 1.2, "mean_absolute_difference_as_percent_of_the_mean_size": 42.7, "mean_absolute_difference_in_changes_between_members_as_percent_of_their_mean_size": 39.2}, "HISS against r²SCAN": {"on_each_member's_sign": {"agree": 2, "disagree": 0}, "on_each_pair's_order": {"agree": 1, "disagree": 0}, "mean_difference": 1.29, "mean_absolute_difference_as_percent_of_the_mean_size": 45.7, "mean_absolute_difference_in_changes_between_members_as_percent_of_their_mean_size": 21.6}, "HSE06, relaxed against r²SCAN": {"on_each_member's_sign": {"agree": 2, "disagree": 0}, "on_each_pair's_order": {"agree": 1, "disagree": 0}, "mean_difference": 0.415, "mean_absolute_difference_as_percent_of_the_mean_size": 14.7, "mean_absolute_difference_in_changes_between_members_as_percent_of_their_mean_size": 12.2}}}, {"quantity": "the mean over sites of the formation energy at charge +1, in eV", "methods_and_checks": ["Plane-wave PAW DFT in our DFT code, in periodic amorphous cells of about 72 metal atoms that a learned potential quenched and r²SCAN relaxed. r²SCAN found the structures, and the hybrids are single points there. DD-PBE0 has 1/ε∞ of exact exchange, and HISS is a double range-separated hybrid. Each site is an O that was chosen for having the largest share of its cell's highest filled level in r²SCAN. \"HSE06, relaxed\" is no single point, but has each structure converged again in HSE06. At each charge DFT relaxed starting structures about the site. Where a first round of those gave a form of the wanted sort, with an even number of electrons, a learned potential proposed more. The lowest form of that sort was taken, which needn't be the lowest in the cell. Where hops were searched, it then settled, step by step, into any lower minimum that it reaches with its charge kept, either over less than 0.2 eV or, if that minimum is no hop away, by a way no higher than its lowest hop. The film wasn't annealed about it. No atom comes or goes, and charge 0 is the perfect film. At +2 two O are bonded, as a peroxide. The first starts lay within about 3.5 Å of the chosen O, and were followed wherever they relaxed to. At +1 one hole is trapped, within 4.2 Å of the chosen O, and may lie on other atoms. A single hole counts as trapped if two atoms have at least 0.45 of its spin in r²SCAN, by Hirshfeld's moments. r²SCAN tends to spread a hole, and to distort the film too little about it. It may find none where a hybrid would, and the hybrids' single points may bind one too weakly. That, or a missed form, would make the correlation energy U too low. So a hole was also relaxed in HSE06 directly, with the metals pushed back from one O near the defect, and the spin set there. It began from r²SCAN's lowest minimum, or from the form with no hole, and r²SCAN's starts may include its result. In \"HSE06, relaxed\", levels and comparisons between sites take the lower of the two forms, unless that hole went over 4.2 Å away. Where it's over 0.1 eV the lower, those comparisons leave out the other methods' values that involve this charge, as a film's means always do. They leave out those values in every method where HSE06's hole didn't stay at the defect, and r²SCAN's lies over 0.2 eV above one that spread or went elsewhere. A formation energy has the Fermi level at the same method's conduction edge and has Kumagai and Oba's correction for a charge's images. A level (q/q′) is the Fermi level at which those charges' lowest forms tie. Unless they say otherwise, levels are counted from the same method's conduction edge in the perfect cell, with its atoms at rest, so a positive one is in the band. The valence edge is that cell's highest filled level, and a level under it means that the holes would rather be in the band. Two charges' forms may lie at different places, and what is calculated from both then includes the energy of that move. A site that has no such form, as one that traps nothing, has no value. Two sites that lead to one form count once. The methods share their sites, so they can agree on a difference that is only the sites' scatter. At 30 sites of ten such defects in three compositions, r²SCAN's search was repeated with up to twice the starts and other random shakes. Of their 55 forms, 51 kept their energy within 0.05 eV. The other four differed by 0.3 to 0.5 eV (20 to 35% of r²SCAN's mean gap), two each way, so a search can miss a lower form. In cells four times as large, relaxed again in r²SCAN at the lower cutoff and with no new search, 55 formation energies moved by 0.13 eV, and 39 levels by 0.12 (root mean squares; both about 9% of that gap). Those of charged added O, of two holes and of two trapped electrons moved by up to 0.5. One lone hole spread further there. At the same structures, 16 r²SCAN levels differed in VASP by 0.04 eV, and 47 formation energies by 0.08 (root mean squares; 3 and 6% of that gap). From each method's conduction edge, 27 two-electron levels of added O, and of N, F or Cl in an O's place, lay on average 0.60 eV higher in r²SCAN than in the RPA with G₀W₀'s edge, and 0.42 higher in HSE06 (20 and 14% of G₀W₀'s gap). DD-PBE0's and HISS's differed from the RPA's by 2 and 4% of it (root mean squares). No energy or level of this defect in an amorphous film was compared with a measurement, so those and their trends with composition are unchecked. We found no sound measured energy of a peroxide of In, Ga or Zn. In crystals, the enthalpies of making Li₂O₂, SrO₂ and BaO₂ from their metals' oxides and O₂ were compared with measured ones, at 298 K and with r²SCAN's harmonic modes. HSE06's were too high by 0.29 eV for each added O (a root mean square; 49% of their size), which misses our bar of 0.2 eV, DD-PBE0's by 49%, HISS's by 41% and r²SCAN's by 27%. HSE06's changes between metals were off by 17% of the measured changes, within our bar of 50%. In crystalline β-Ga₂O₃ a spin resonance is put down to a hole that traps itself on one O, though that is disputed. r²SCAN's search found none there, which is a miss. HSE06's direct relaxation was added after that, and so doesn't count, but traps one, with its level 0.14 eV (3% of the gap) over the valence edge. HSE06's gap of amorphous InGaZnO₄ is 21% under measured ones, and DD-PBE0's and HISS's are 8 to 9% over."], "members": [{"member": "In:Ga:Zn = 2:1:1, cooled at 10 K/ps", "note": "Over 8 of 8 sites, with a standard error of about 0.04.", "HSE06, relaxed": 1.74}, {"member": "In:Ga:Zn = 1:2:1, cooled at 10 K/ps", "note": "Over 8 of 8 sites, with a standard error of about 0.09.", "HSE06, relaxed": 2.22}]}]}